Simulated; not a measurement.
{"material": "amorphous Cu₆₄La₂₃Mg₁₃", "nominal_atomic_percent": {"Cu": 64.0, "La": 23.0, "Mg": 13.0}, "how_its_cells_were_made": "The learned potential PET-MAD-S 1.6 cooled 6 melts of about 100 atoms (starting temperature 1700 to 1900 K) at 19 to 21 K/ps, with its pressure corrected to DFT's, to 45% of their starting temperature, and then to 300 K in a few ps. VASP, in r²SCAN at one k-point, without spin, then relaxed each glass's atoms and volume at 0 K. So fast a quench leaves more disorder than a real glass has, and the composition may really crystallise or unmix.", "cell": "Number 1 of 6. One cell's values scatter about the glass's.", "atoms_in_the_cell": {"Cu": 63, "La": 23, "Mg": 13}, "structure": {"method": "A learned potential's quench, relaxed in r²SCAN by VASP.", "cubic_cell_side_angstrom": 12.299, "positions_angstrom": {"Cu": [[8.99, 11.64, 3.6], [0.27, 2.07, 4.37], [7.59, 6.0, 1.68], [1.64, 7.43, 11.56], [2.27, 6.66, 7.85], [3.7, 8.47, 0.17], [10.88, 1.75, 9.44], [6.61, 3.24, 11.03], [2.73, 11.88, 7.92], [3.8, 4.67, 8.49], [11.32, 4.25, 9.89], [1.0, 5.93, 5.78], [2.07, 11.98, 10.39], [2.69, 8.7, 6.57], [7.28, 11.75, 10.84], [11.23, 9.8, 8.75], [8.32, 11.58, 1.2], [10.67, 6.05, 6.05], [1.52, 1.84, 2.17], [11.98, 4.5, 4.4], [6.94, 8.14, 5.64], [5.12, 11.16, 3.66], [2.8, 0.92, 0.05], [1.63, 4.22, 7.54], [11.79, 10.0, 4.57], [9.4, 9.31, 4.9], [2.2, 3.3, 11.82], [9.4, 0.42, 11.59], [7.19, 1.3, 0.08], [6.26, 4.34, 2.97], [8.15, 2.22, 6.29], [6.53, 4.06, 5.41], [7.47, 3.51, 1.04], [10.05, 11.73, 9.5], [9.96, 1.6, 4.45], [10.82, 11.31, 0.76], [7.06, 6.31, 4.2], [2.93, 1.7, 4.25], [9.73, 4.48, 1.11], [6.34, 9.46, 10.42], [11.93, 10.86, 10.92], [3.48, 0.24, 2.39], [0.16, 12.22, 8.83], [4.69, 12.07, 5.94], [11.54, 3.08, 2.45], [1.84, 7.49, 1.64], [4.29, 3.98, 10.73], [3.91, 10.27, 10.64], [1.95, 3.6, 5.31], [3.75, 9.4, 2.58], [7.76, 11.01, 8.63], [6.69, 0.47, 7.23], [8.24, 5.96, 6.27], [10.35, 9.86, 2.53], [0.63, 10.7, 6.93], [6.33, 7.83, 0.09], [4.73, 9.02, 4.89], [4.25, 3.77, 4.2], [9.75, 5.68, 8.41], [5.71, 5.24, 0.07], [9.66, 7.07, 0.98], [12.19, 5.94, 8.03], [3.12, 5.57, 0.13]], "La": [[1.64, 10.62, 0.94], [4.28, 2.41, 6.88], [9.06, 9.54, 11.37], [1.63, 9.24, 9.35], [11.01, 3.31, 7.03], [8.27, 5.99, 11.07], [4.48, 2.81, 1.31], [12.18, 1.43, 12.01], [0.03, 5.23, 0.5], [7.01, 4.27, 8.26], [4.69, 6.74, 2.36], [11.14, 7.21, 3.44], [6.65, 1.34, 3.88], [2.3, 11.08, 4.68], [10.18, 11.88, 6.54], [8.9, 8.38, 7.73], [7.43, 8.97, 2.75], [5.09, 9.94, 7.82], [5.36, 11.03, 0.68], [9.07, 4.29, 3.89], [4.59, 6.98, 10.1], [4.42, 6.19, 5.91], [4.81, 0.93, 10.0]], "Mg": [[9.39, 1.64, 1.72], [1.99, 4.78, 3.05], [1.62, 5.22, 10.0], [12.19, 8.26, 6.57], [11.74, 8.55, 0.39], [11.62, 0.03, 3.12], [7.14, 10.78, 5.51], [8.26, 1.34, 9.12], [1.98, 7.91, 4.18], [11.33, 7.18, 10.08], [1.12, 1.15, 6.6], [9.32, 3.01, 11.23], [1.58, 2.28, 9.35]]}}, "density": {"method": "The volume that VASP's r²SCAN gave after the learned potential's quench.", "known_error": "Against 31 measured amorphous metals it was 3% high on average, and its root-mean-square error in a change was 9%.", "g_per_cm3": 6.71}, "resistivity": {"method": "Calculated by the Kubo–Greenwood formula, in r²SCAN without spin, by our plane-wave PAW DFT code, at 500 eV on a shifted 3×3×3 mesh. The formula's delta function is broadened to a half-width of 0.1 eV at 1/e of its height. The conductivity is averaged over the axes. The structure is VASP's relaxed one, with no thermal motion, so the temperature enters only by the Fermi function. Spin–orbit coupling, localisation beyond the cell, and a real sample's impurities, voids and surfaces are left out.", "known_error": "It narrowly missed our bar on 93 measured amorphous metals with under 40% of Mn, Fe and Co. It was about 10% low on average, and the root-mean-square error of the logarithm was 26% (32% among films), against 53% for one constant. By a split made afterwards, the 71 that are based on transition metals give 21% against 28%, with 83% of clearly different pairs in the right order, where our bar is 85%. All ten that measure over 300 µΩ cm came out at 0.4 to 0.7 of that. Only one of the 93 held nitrogen, and none was a boride or phosphide of an early transition metal.", "cautions": ["Some of these results are doubtful; see the notes after them."], "at_300_k_microohm_cm": 121.0, "at_other_broadenings_microohm_cm": {"0.05 eV": 129.0, "0.2 eV": 126.0, "0.4 eV": 134.0}, "notes_on_the_results": {"cautions": ["In this cell, the program found no broadening at which the conductivity is level at 300 K.", "Among the checked alloys that were calculated at 100 to 200 µΩ cm, one constant did as well as this method (22%), so a small difference from another such alloy may not be real."]}}, "density_of_states": {"method": "Our sums over the same levels, in r²SCAN without spin, by our plane-wave PAW DFT code, each broadened by exp(−x²/s²) with s = 0.15 eV, and counting both spins.", "known_error": "It wasn't checked against measurements. A measured Sommerfeld coefficient is larger than the bare one, by the electrons' coupling to vibrations and spins.", "at_the_fermi_level_per_ev_and_atom": 0.54}, "run_times": ["r²SCAN ground state and Kubo–Greenwood sums in our DFT code (99 atoms): 504 s on 16 vCPUs (AMD EPYC)."]}